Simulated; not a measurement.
{"formula": "HfO2", "space_group": "Pca2_1", "property": "point defect", "of": {"defect": "Li on Hf's site"}, "method": {"name": "DD-RSH-CAM supercell at one k-point, with the atoms relaxed from where r²SCAN left them after a search in PBEsol, and corrected for its size, with r²SCAN's changes of energy in a larger supercell of 192 atoms", "program": "VASP 6.6.1, with our DFT code for the band gap and the permittivities, and pydefect 0.10.1 for the correction", "known_error": "This sort of defect wasn't checked systematically, but donors' levels deeper than 0.1 eV were 0.4 eV from measured ones on average, and anion vacancies' 0.2 eV; those tests had no larger supercell and no relaxation in the hybrid. This method failed a later check on impurities of many sorts, though it would have passed without the cases in Ge. It missed 6 of 24 measured levels, and we allowed at most a fifth. With each missed one put at a band edge, it was off by 19% of the gap on average, and a guess of mid-gap by 28%. That leaves out 82 more, which it hadn't settled or hadn't been run for. Of the 17 in hosts other than Ge it missed 3, and was off by 14%, against that guess's 25%."}, "notes": ["Charges from +3 to −3 were calculated, in a supercell of 96 atoms whose images lie 10.5 Å apart. There, at one mean-value k-point, away from Γ, VASP relaxed 83 defect structures with PBEsol, and then, with r²SCAN, the best at each charge that the defect held. A relaxation stops, often at its first step in the second functional, once it is predicted to gain under 4 meV more in the first or 8 meV in the second, and that gain is counted. One that runs out of steps may have up to 50 meV left. The size correction (after Kumagai and Oba) uses a static permittivity of 19 to 24 by axis.", "This Li has no valence electron left to give once the defect's charge is −3, so at −1 and +1 the further holes are on the host's atoms. Only the nearest neighbours are listed, so longer bonds may be left out.", "The remaining notes are on the crystal's structure and ground state.", "The gap in r²SCAN is typically 20 to 30% too narrow, by our tests."], "caution": "Some of these results are doubtful; see the notes after them.", "values": {"host_band_gap_eV": 7.19, "stable_charges": [2, 1, 0, -1, -3], "further_charges_may_be_stable": true, "transition_levels": [{"charges": "+2/+1", "above_valence_band_eV": 1.27, "below_conduction_band_eV": 5.92}, {"charges": "+1/0", "above_valence_band_eV": 1.55, "below_conduction_band_eV": 5.64}, {"charges": "0/-1", "above_valence_band_eV": 1.84, "below_conduction_band_eV": 5.34}, {"charges": "-1/-3", "above_valence_band_eV": 2.43, "below_conduction_band_eV": 4.75}]}, "structure": {"cell": {"a": 5.247, "b": 5.031, "c": 5.06}, "sites": [["Hf", "4a", 0.0325, 0.233, 0], ["O", "4a", 0.133, 0.43, 0.3602], ["O", "4a", 0.2321, 0.9611, 0.7499]], "relaxed_in": "r²SCAN", "starting_structure": "a calculated one from the Materials Project"}, "ground_state": {"method": "r²SCAN", "program": "our DFT code", "energy_above_hull_meV_per_atom": 20, "magnetic_order": "none"}, "notes_on_the_results": {"notes": ["VASP then relaxed the perfect cell and seven of the defect's structures in DD-RSH-CAM, on the same lattice. The perfect cell's atoms moved by up to 0.05 Å, which gained 0.15 eV, and the defect's structures were given the same moves beforehand. The valence-band top is the perfect cell's highest level, moved by r²SCAN's step from its k-point to the true top. The gap of 7.19 eV is DD-RSH-CAM's by our DFT code on r²SCAN's structure, plus the 0.07 eV by which relaxing widened it at the cell's k-point. These values leave out spin–orbit coupling, which narrows the ground state's gap by 0.05 eV. DD-RSH-CAM's share of exact exchange falls from 100% at short range to 21% at long range, which is the inverse of the crystal's electronic permittivity, and is half way between at 0.3 Å. Where a band edge is made of d levels whose shell isn't full, DD-RSH-CAM's gap can be far too wide: by 1 to 3 eV in the monoxides from MnO to NiO (Liu et al., 2020, J. Phys.: Condens. Matter 32, 015502). In our tests it is 0.7 eV too wide in TiO₂, whose shell is empty, and in LiCoO₂, whose cobalt has no moment, it is 6.5 eV where HSE06 gives 4.2.", "With r²SCAN, VASP also relaxed the states that are stable or nearly so in a larger supercell, of 192 atoms whose images lie 14.3 Å apart, and corrected them likewise. That changed their energies by +0.04 eV at +2, −0.02 eV at +1, −0.01 eV at 0, +0.01 eV at −1, +0.04 eV at −2 and +0.08 eV at −3. DD-RSH-CAM wasn't run in that cell, and its energies at those charges are given the same changes.", "As the Fermi level rises through the gap, the defect's charge goes from +2 to +1, then 0, then −1, then −3. (+2/+1) lies 1.27 eV above the valence-band top and 5.92 eV below the conduction-band bottom. (+1/0) lies 1.55 eV above the valence-band top and 5.64 eV below the conduction-band bottom. (0/−1) lies 1.84 eV above the valence-band top and 5.34 eV below the conduction-band bottom. (−1/−3) lies 2.43 eV above the valence-band top and 4.75 eV below the conduction-band bottom. It takes more than one electron at once (negative U), and there the charge −2 lies 0.16 eV higher.", "Counting from the valence-band top, the study from r²SCAN's energies, in HSE06's gap of 6.1 eV, has (+1/0) at 0.80 eV; (0/−1) at 0.98 eV; (−1/−3) at 1.56 eV. That puts (+1/0) 5.29 eV, (0/−1) 5.11 eV and (−1/−3) 4.52 eV below HSE06's conduction-band bottom.", "At a charge of −3, it has 5 O at 2.02 to 2.41 Å, where Hf had 7 O at 2.03 to 2.29 Å (of which 2 O are now 2.66 to 2.75 Å away), and lies 0.3 Å off the site. At a charge of −1, it has 4 O at 1.94 to 2.19 Å, where Hf had 7 O at 2.03 to 2.29 Å (of which 3 O are now 2.44 to 2.65 Å away), and lies 0.3 Å off the site, and one O atom has moved 1.0 Å off its site, and two O have formed a bond of 1.46 Å. At a charge of 0, with one unpaired electron and 70% of the atoms' spin on one O, it has 4 O at 1.86 to 2.01 Å, where Hf had 7 O at 2.03 to 2.29 Å (of which 3 O are now 2.43 to 2.75 Å away), and lies 0.6 Å off the site, and one O atom has moved 1.2 Å off its site, and two O have formed a bond of 1.32 Å. At a charge of +1, it has 6 O at 1.93 to 2.25 Å, where Hf had 7 O at 2.03 to 2.29 Å (of which 1 O is now 2.46 Å away), and lies 0.5 Å off the site, and one O atom has moved 1.4 Å off its site, and two O have formed a bond of 1.42 Å. At a charge of +2, with one unpaired electron and 74% of the atoms' spin on one O, it has 6 O at 1.92 to 2.35 Å, where Hf had 7 O at 2.03 to 2.29 Å (of which 1 O is now 2.47 Å away), and lies 0.5 Å off the site, and one O atom has moved 1.4 Å off its site, and two O have formed a bond of 1.43 Å.", "At a charge of +3 the run of a structure that isn't among the stable ones in r²SCAN didn't finish soundly, and is left out.", "The defect's own relaxation in DD-RSH-CAM gained 0.87 eV at +2, 0.15 eV at +1, 0.40 eV at 0, 0.09 eV at −1, 0.12 eV at −2 and 0.04 eV at −3.", "The following capture's numbers are only for information, and aren't settled, since one of its two states isn't counted as stable. At a charge of −1 the defect can capture an electron from the conduction-band bottom, which frees 4.59 eV. The atoms then move, by 6.1 amu^½ Å in mass-weighted distance, and give 4.38 eV to phonons, so the emission peaks at 0.22 eV. Of that relaxation, 0.31 eV is the correction for the cell's size, mostly for the ions' polarisation beyond it. The motion and its forces are only those within the cell. By the forces that set off that motion, the phonons' mean energy is 40 meV, and so the Huang–Rhys factor is 109. That makes the band 0.99 eV wide at half its height in the cold, and 1.23 eV at 300 K. The two states' parabolas cross 0.00 eV up, which is the classical barrier to capture without light. Any error in DD-RSH-CAM's gap passes into these energies. This capture is at the level (−1/−2), 2.59 eV above the valence-band top and 4.59 eV below the conduction-band bottom. That isn't among the levels above, since the state at a charge of −2 misses being stable by 0.16 eV where it comes nearest. In that state, with one unpaired electron and 79% of the atoms' spin on one O, it has 5 O at 2.05 to 2.35 Å, where Hf had 7 O at 2.03 to 2.29 Å (of which 2 O are now 2.55 to 2.72 Å away), and lies 0.3 Å off the site.", "In the study in r²SCAN, the last hole at a charge of +2 is bound hardly more deeply, if at all, than one that traps itself in the perfect crystal, which gains 0.57 eV with its self-interaction avoided. So it may belong or pass to the host, and that charge may not be stable.", "The functionals r²SCAN, HSE06 and DD-RSH-CAM agree that this defect can turn positive (a donor level) or negative (an acceptor level), but not on its charges: in r²SCAN it is stable at a charge of +1, 0, −1 and −3; in HSE06 and DD-RSH-CAM at +2, +1, 0, −1 and −3. A level counts here however deep it is, and needn't dope the crystal. Further charges may be stable in HSE06 and DD-RSH-CAM. Of the levels that can be compared, (+2/+1) differs most: HSE06 and DD-RSH-CAM put it 6% and 18% of the way up their gaps, and differ by 12% of the gap. These results aren't independent: each hybrid starts from r²SCAN's structures and spins and tries no other charge, and r²SCAN takes HSE06's band edges.", "Across a series of dopants on Hf's site in this crystal, r²SCAN, HSE06 and DD-RSH-CAM mostly agree on the trend of the levels that all three give as values. Among 10 dopants, 29 pairs of those levels have the same charges and lie at least 5% of the gap apart in some functional, and all three put 26 of these pairs in the same order. That leaves out any level that one of them doesn't settle, on which they may agree less. On whether a dopant can turn positive, negative, both or neither anywhere in the gap, they agree for 10 of the 10 whose stable charges all three give.", "The remaining notes are on the crystal's structure and ground state.", "The crystal lies 20 meV per atom above another structure of this formula, a measured one (COD 1528988) in space group P2_1/c."]}, "run_times": {"this_property": ["Our DFT code, r²SCAN DFPT permittivity and Born charges with their ground state (12 atoms, 96 k-points, further k-points of its own for the field's response): 10 s on 16 vCPUs (AMD EPYC).", "Our DFT code, RPA@r²SCAN dielectric matrix at one q-point with its ground state (12 atoms, 4 k-points, 1,199 empty bands, 150 eV screening cutoff): 20 s on 16 vCPUs (AMD EPYC).", "Our DFT code, DD-RSH-CAM single point (12 atoms, 36 k-points): 30 s on 16 vCPUs (AMD EPYC).", "Our DFT code, DD-RSH-CAM's screened stand-in single point with band energies (12 atoms, 36 k-points, bands at 10 k-points): 87 s on 16 vCPUs (AMD EPYC).", "Our DFT code, r²SCAN single point (12 atoms, 96 k-points): 13 s on 4 vCPUs (AMD EPYC).", "Our DFT code, HSE06 single point with band energies (12 atoms, 36 k-points, bands at 10 k-points): 60 s on 16 vCPUs (AMD EPYC).", "Our DFT code, r²SCAN single point with band energies (12 atoms, 128 k-points, bands at 4 k-points): 17 s on 4 vCPUs (AMD EPYC).", "Our DFT code, r²SCAN DFPT Γ-point phonons, permittivity and Born charges with their ground state (12 atoms, 96 k-points, further k-points of its own for the field's response): 32 s on 16 vCPUs (AMD EPYC).", "pydefect, finite-size charge corrections, 97 runs: 2 to 4 s each on 4 vCPUs, summing to 3.9 min.", "Its runs, timed or not, include those on the perfect crystal, and the semilocal search for the defect's structures."]}}